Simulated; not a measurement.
{"material": "amorphous Sb₄₄Te₅₆", "nominal_atomic_percent": {"Sb": 44.0, "Te": 56.0}, "how_its_cells_were_made": "A learned potential (a NEP) cooled 6 melts of about 100 atoms (starting temperature 1200 K) at 0.7 to 6.3 K/ps, under 0.3 GPa, and another, PET-MAD, annealed them. VASP, in r²SCAN+rVV10 without spin, then relaxed each glass's atoms and volume at 0 K. The melts were cooled under a load, which was chosen to bring six trial glasses near their measured densities. So fast a quench leaves more disorder than a real glass has, and the composition may really crystallise or unmix.", "cell": "Number 2 of 6. One cell's values scatter about the glass's.", "atoms_in_the_cell": {"Sb": 44, "Te": 56}, "structure": {"method": "A learned potential's quench, last relaxed in r²SCAN+rVV10 by our DFT code.", "cubic_cell_side_angstrom": 15.137, "positions_angstrom": {"Sb": [[0.07, 2.45, 3.26], [8.1, 0.8, 9.06], [8.84, 14.11, 4.55], [3.47, 3.58, 0.74], [3.9, 8.38, 12.55], [3.77, 3.35, 4.63], [6.44, 13.25, 3.04], [8.37, 10.27, 7.85], [11.27, 6.12, 2.0], [13.35, 0.45, 0.25], [13.88, 5.81, 9.76], [12.6, 11.0, 7.69], [0.14, 6.59, 5.14], [0.88, 0.95, 14.16], [8.21, 12.07, 0.58], [13.02, 1.53, 10.92], [6.34, 13.69, 14.18], [12.57, 12.28, 3.47], [10.55, 7.5, 10.01], [11.12, 6.44, 6.12], [2.74, 7.94, 5.35], [2.98, 6.29, 9.03], [14.6, 8.58, 3.05], [0.16, 14.07, 5.93], [9.34, 3.14, 5.95], [3.53, 1.02, 8.43], [10.29, 4.7, 12.99], [9.19, 13.85, 10.96], [13.11, 2.7, 7.13], [1.42, 13.2, 2.59], [2.72, 4.29, 12.23], [13.72, 9.27, 14.2], [4.35, 10.31, 8.6], [9.25, 1.59, 0.8], [8.36, 0.37, 13.22], [7.47, 7.55, 1.22], [5.4, 1.06, 6.12], [4.32, 10.19, 1.76], [11.38, 10.02, 0.63], [6.74, 2.63, 12.42], [6.73, 7.69, 4.85], [8.41, 9.84, 12.26], [0.64, 13.01, 10.09], [1.46, 11.39, 13.95]], "Te": [[11.77, 8.39, 3.61], [8.11, 9.56, 3.12], [1.88, 9.18, 7.77], [10.47, 10.37, 9.98], [7.05, 3.39, 7.57], [13.0, 14.93, 4.14], [5.7, 10.17, 6.01], [9.85, 2.62, 11.18], [4.2, 1.84, 13.72], [3.07, 11.43, 11.65], [10.08, 7.66, 14.89], [12.19, 14.81, 12.97], [12.71, 7.65, 12.16], [2.32, 10.77, 3.76], [4.4, 5.87, 6.39], [6.2, 0.34, 1.3], [8.06, 1.66, 3.9], [13.68, 14.08, 8.26], [2.34, 8.96, 0.09], [0.7, 1.01, 11.32], [14.44, 11.02, 5.36], [4.67, 5.77, 13.7], [11.42, 4.69, 8.53], [7.13, 14.07, 7.11], [0.68, 4.48, 8.22], [8.8, 5.59, 3.37], [0.84, 1.77, 5.93], [0.66, 3.65, 14.86], [4.72, 7.44, 2.65], [1.5, 4.98, 3.23], [5.5, 0.27, 10.37], [1.48, 6.99, 11.62], [14.26, 12.22, 1.13], [13.45, 12.15, 11.76], [4.46, 4.02, 9.96], [6.4, 9.63, 14.39], [14.63, 10.31, 9.89], [10.22, 13.91, 1.69], [8.65, 7.38, 7.58], [5.46, 8.07, 9.93], [2.8, 1.38, 2.55], [11.82, 2.89, 0.27], [4.29, 13.71, 4.89], [10.26, 11.66, 13.64], [8.4, 6.44, 11.56], [14.23, 6.95, 0.68], [13.04, 8.06, 7.48], [6.98, 12.13, 11.21], [10.06, 11.17, 5.85], [7.96, 4.04, 14.71], [10.75, 0.94, 7.17], [2.64, 13.46, 7.73], [13.43, 4.07, 12.07], [12.66, 3.86, 4.6], [3.13, 13.14, 0.37], [5.72, 4.12, 2.89]]}}, "density": {"method": "The volume that VASP's r²SCAN+rVV10 gave after the learned potential's quench.", "known_error": "It was about 4% under the measured density in 32 chalcogenide glasses and films.", "g_per_cm3": 5.99}, "thermal_conductivity": {"method": "Calculated by the harmonic theory of Allen and Feldman, in r²SCAN+rVV10 without spin, by our plane-wave PAW DFT code. That relaxed the cell's atoms again at its volume, to 0.003 eV/Å, and found its force constants by perturbation theory, at 300 eV and Γ. They were interpolated to 4×4×4 wavevectors, with the long-ranged forces of the Born charges. A mode's diffusivity sums its couplings to the others by the heat flux, and we gave that sum's delta function a Gaussian's standard deviation of 0.27 meV, which is four spacings of the lower half of the modes. The modes have Bose–Einstein statistics, and the structure is frozen at every temperature. Anharmonicity, the long free paths of sound waves, any electrons' heat and a film's interfaces are left out.", "known_error": "It usually reads low, and it failed its check on changes. For about 35 chalcogenide glasses and films at room temperature, it gave a median of about 0.75 of the measured value, and 0.6 to 1.15 for eight in ten. Most bulk selenides read about 0.7, as did Ge₂Sb₂Te₅, the best-measured film, while one laboratory's films and two Te-rich glasses mostly read high. It followed the changes among bulk Ge–Ga–Se glasses, but among like tellurides it did worse than assuming none. Other temperatures are unchecked, and many such glasses soften or crystallise below 600 K.", "cautions": ["Some of these results are doubtful; see the notes after them."], "at_300_k_w_per_m_k": 0.18, "along_x_y_and_z_at_300_k_w_per_m_k": [0.183, 0.162, 0.195], "by_temperature_w_per_m_k": {"100 K": 0.167, "150 K": 0.175, "200 K": 0.178, "250 K": 0.18, "300 K": 0.18, "400 K": 0.181, "500 K": 0.181, "600 K": 0.182}, "notes_on_the_results": {"cautions": ["In this cell, some interpolated modes away from Γ are imaginary, and are left out."]}}, "dielectric_response": {"method": "Perturbation theory in r²SCAN+rVV10 by our DFT code, on one shifted k-point, with the ions' part from the harmonic modes at Γ. One soft mode can dominate that part in a cell.", "known_error": "These weren't checked against measurements, and defect levels in a quenched cell's gap can inflate them. In 99 chalcogenide cells the electronic constant was a median 6% above that of a method in VASP, and the static one 9%. In this cell, the program warned that the k-points may be too few for this response.", "electronic_dielectric_constant": 24.9, "static_dielectric_constant": 69.4, "mean_born_charges_e": {"Sb": 3.34, "Te": -2.62}}, "notes_on_the_results": {"remarks": ["5 of the 6 melts showed Bragg peaks at first, and ended amorphous only when cooled again, faster."]}, "run_times": ["r²SCAN+rVV10 relaxation, perturbation theory with a field and Allen–Feldman sums in our DFT code (100 atoms): 3,654 s on 16 vCPUs (AMD EPYC)."]}